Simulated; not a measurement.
{"formula": "CaAs2", "space_group": "Pnma", "property": "plasma frequency and Fermi velocity", "method": {"name": "r²SCAN", "program": "The DFT code and BoltzTraP2 26.3.1", "known_error": "In our tests on 28 metals, its plasma frequencies missed the measured ones by 13% in the median and were mostly too high, most of all in the magnets Fe and FeSn, at 1.7 and 2.6 times the measured."}, "notes": ["BoltzTraP2 interpolated the bands from 16625 irreducible k-points. The sums over the Fermi surface are at 300 K, without spin–orbit coupling. The plasma frequency is Drude's, unscreened. All electrons are taken to have one mean free path λ, which isn't calculated. Correlations that make electrons heavier are left out."], "caution": "Some of these results are doubtful; see the notes after them.", "values": {"plasma_frequency_eV": 1.05, "rms_fermi_velocity_1e5_m_per_s": 3.9, "resistivity_times_mean_free_path_1e-16_ohm_m2": 188, "lowest_plasma_frequency_eV": 0.46, "highest_plasma_frequency_eV": 1.62, "resistivity_times_mean_free_path_along_best_axis_1e-16_ohm_m2": 91.4, "resistivity_times_mean_free_path_along_worst_axis_1e-16_ohm_m2": 647}, "structure": {"cell": {"a": 6.981, "b": 3.752, "c": 10.6}, "sites": [["Ca", "4c", 0.194, 0.25, 0.1219], ["As", "4c", 0.1407, 0.25, 0.4124], ["As", "4c", 0.1571, 0.25, 0.8293]], "relaxed_in": "r²SCAN", "starting_structure": "a calculated one from the Alexandria database"}, "ground_state": {"method": "r²SCAN", "program": "dft", "energy_above_hull_meV_per_atom": 21, "magnetic_order": "none"}, "notes_on_the_results": {"notes": ["The plasma frequency is 1.62 eV along b, 0.72 along a and 0.46 along c, with a root mean square of 1.05. On their own k-mesh, these sums have 0.065 states per eV and atom at the Fermi level.", "The resistivity times λ is 91.4 × 10⁻¹⁶ Ω m² along b, 287 along a and 647 along c, with a harmonic mean of 188.", "In this method it has few carriers, whose number rests on a slight overlap of the bands, so these figures are only rough.", "The remaining notes are on the crystal's structure and ground state.", "The ground state's bands, in r²SCAN, touch or overlap only slightly, and that functional can close a real gap."]}, "run_times": {"this_property": ["r²SCAN single point with band energies, 24 runs (12 atoms, 162 k-points): from 14 s (bands at 60 k-points) to 86 s (bands at 2,025 k-points) on 16 vCPUs (AMD EPYC), summing to 18 min.", "BoltzTraP2, band interpolation and Boltzmann transport, 5 runs (12 atoms, 4 bands): from 2 s (60 irreducible k-points) to 33 s (2,275 irreducible k-points) on 4 vCPUs (AMD EPYC), summing to 46 s.", "BoltzTraP2, band interpolation and Boltzmann transport, 2 runs (12 atoms, 4 bands): 2.4 min (6,075 irreducible k-points) and 17 min (16,625 irreducible k-points) on 32 vCPUs.", "Together these used 15 vCPU-hours."]}}